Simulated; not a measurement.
{"property": "capture of carriers at a defect's level", "host": "wurtzite AlN", "formula": "AlN", "space_group": "P6_3mc", "defect": "Li on a site of Al next to Mg on a site of Al", "symbol": "Li_Al–Mg_Al", "level": "(-2/-3)", "series": ["Capture at the levels of Li_Al–Mg_Al in wurtzite AlN", "Capture at the (-2/-3) level of Li_Al in wurtzite AlN, alone and with a neighbouring defect", "Capture at the (-2/-3) level of Mg_Al in wurtzite AlN, alone and with a neighbouring defect"], "method": "Every value is calculated by DFT, and not measured, in our plane-wave PAW DFT code. Each is under its method's name: the screened hybrid HSE06; DD-r²SCAN, which is r²SCAN with a share of 1/ε∞ = 0.236 of unscreened exact exchange; the middle-range hybrid HISS; or plain r²SCAN, whose gap is too narrow. The cell has 160 sites, on r²SCAN's lattice, with one mean-value k-point and smooth cutoffs centred on 480 eV (HSE06 and HISS) and 510 eV (DD-r²SCAN and r²SCAN). Each charge's start came from a search of many sites, shapes and spins in r²SCAN and HSE06, on an earlier build. HSE06 relaxed those starts. To find two states that a downhill path joins, one charge's structure is then given the other charge and relaxed. Each method relaxed both states at those spins, and followed each along the line through the minima, with closed shells kept unpolarised. Lower electronic states were searched for at both minima's structures, and not at the other points. The points take a looser SCF tolerance than the default, which moved a test's energy by under 0.2 meV. Where the carrier leaves its orbital on the defect, the difference of the two curves is extended as a straight line. Levels have Kumagai and Oba's correction (Phys. Rev. B 89, 195205), and count from that method's own band edges. The ions beyond the cell are added, as a second vibration that a point charge displaces, to the relaxation energies, Huang–Rhys factors, light, barriers and cross-sections. Cross-sections follow Alkauskas, Yan and Van de Walle (Phys. Rev. B 90, 075202), on each method's anharmonic curves. All take HSE06's electron–phonon coupling with the bands within 26 meV of the edge, uncorrected for the cell's charge, and a point charge's Sommerfeld factor at HSE06's harmonic mean mass. That analysis is by our own code. There is no spin–orbit coupling, dispersion term, vibrational entropy or narrowing of the gap by vibrations.", "lab_check": {"result": "This kind missed most of the marks that were set before it was compared with measurements. Only its levels passed. The figures are HSE06's, mostly for Si, Ge and GaN, and no gate oxide or silicon nitride was checked.", "levels": "Passed in HSE06 and DD-r²SCAN, and missed in the other two. 55 of 57 were found, and missed by 0.13 eV on average (10% of the gap), and by up to 0.67. DD-r²SCAN's missed by 0.13, HISS's by 0.18 and r²SCAN's by 0.28. Differences within a host missed by 0.14 eV, which is 90% of their mean size, though those over 0.2 eV had the right sign in 93% of pairs. The only three in oxides (Ga₂O₃ and ZnO) were all about 0.4 eV too shallow (34 to 71% of their depth). HSE06's gaps of GaN and AlN are 8% too narrow, and the other hybrids' 5 to 16% too wide. Oxides' gaps may be further off.", "relaxation_energies": "Missed. 20 were too large by 0.17 eV on average (53% of the measured mean), as an offset and not a factor, and the other hybrids' were larger still. In GaN about 0.07 eV of that comes from how the measured ones are defined. Changes within a host were good to 28%, and those over 0.1 eV had the right sign in 96% of pairs. Ten phonon energies were 37% too low, largely as they leave out the ions beyond the cell.", "light": "Missed. All 16 energies were too low, by 0.45 eV on average (17%; DD-r²SCAN's missed by 12% and HISS's by 11%) and by up to 1.3 in ZnO, though changes over 0.2 eV within a host all had the right sign. Ten widths in GaN were within 11% on average, but their order was unreliable.", "cross_sections": "Missed badly. 30 of 44 got a value. The 16 that release under three times their relaxation energy were off by a median factor of 10, and by up to 10⁵. The other 14 were off by a median factor of about 6,000, and by up to 10¹⁰ or more, nearly all too low, as were all 7 at attractive centres.", "barriers": "Missed. The cross-sections' own had a value for only 11, which missed by 0.02 eV on average, or as much as their size. Of the 16 classical barriers on the curves, 8 were under 0.1 eV, and the rest were 0.12 to 2.3 eV. So a high barrier or a small cross-section here doesn't show that the real capture is slow."}, "known_error": "A random sample, of 69 levels of 25 defects, was repeated in HSE06 in a cell about twice as large, at one k-point. In gaps over 2 eV the levels moved by 0.3% of the gap on average, the relaxation energies by 1.5% of their mean and the barriers by 5% of theirs. In narrower gaps those were 1.3%, 7% and 27%, the last mostly in a few cases. Cross-sections typically moved under twofold, but at worst by over 10⁵ (in Ge). By the later, fuller set of those repeats, about one in nine distances between the minima, and one in seven Huang–Rhys factors, moved by 10% or more. Searching 26 crossings in all coordinates changed their barriers by about 20% of their mean, and lowered 5 by over 0.1 eV. In a small cell, VASP's HSE06 repeated 172 sums of the two relaxation energies to 0.3% of their mean in the wider gaps, and to 0.5% in the narrower. In one more it ended in another electronic state, and was 55% higher. A barrier that rests on an extended curve is rough. Searching 61 defects again, with three times the random moves, found a lower state at 7 of their 183 stable charges (4%).", "definitions": "Q is the mass-weighted distance along the straight line from the higher charge's minimum (x = 0) to the lower's (x = 1). A charge's relaxation energy is its energy at the other's structure above its own minimum. Its phonon energy is from the cell's curvature along Q about that minimum, and its Huang–Rhys factor counts the phonons in its relaxation. A barrier on the curves is the least classical energy at which the two states meet, with the carrier at its band's edge. Tunnelling or a crossing off the line can make a real activation energy far lower, and a repulsive centre's field adds to it. Marcus's is (released − λ)²/4λ, for the mean relaxation energy λ, where the two are within twofold. A capture is inverted if it releases more than the final charge's relaxation energy. Light's energies are vertical ones, between the level and that band's edge. They're given where they lie in the gap and both charges keep the carrier on the defect, and don't show that it glows. A width is at half height, for a Gaussian. It takes one vibration along the line for all those in the cell, and so is narrower than they would give wherever soft and stiff ones both take part. A cross-section is for direct capture by many phonons alone, into one final structure, and is the coefficient over √(3kT/m), with the density-of-states mass. It leaves out capture through excited or hydrogen-like states, other vibrations, Auger capture and light, so a real one can be far larger. The carrier is taken to be in its band, though many oxides trap holes by themselves. A host's atom between the sites, with an empty site beside it, has sometimes just swung aside by about 1 Å, with its bonds whole. A small v is a vacancy.", "notes_with_values_in_HSE06_unless_they_name_another_method": ["Some of these results are doubtful; see the notes after them."], "band_gap_eV": {"HSE06": 5.59, "DD-r²SCAN": 6.65, "HISS": 6.62, "r²SCAN": 4.91}, "level_above_valence_band_eV": {"HSE06": 2.71, "DD-r²SCAN": 3.29, "HISS": 3.24, "r²SCAN": 2.21}, "distance_between_the_minima_u½Å": {"HSE06": 1.15, "DD-r²SCAN": 1.17, "HISS": 1.2, "r²SCAN": 1.07}, "longest_move_of_an_atom_Å": {"HSE06": 0.22, "DD-r²SCAN": 0.23, "HISS": 0.24, "r²SCAN": 0.19}, "part_of_each_relaxation_energy_from_ions_beyond_the_cell_eV": 0.2, "states": [{"charge": -2, "net_spin_μB": 1, "structure_in_HSE06": "One Li lies on a 4-fold site of Al, with 4 N at 1.96 to 2.27 Å. One Mg lies on a 4-fold site of Al, with 4 N at 2.00 to 2.09 Å. Those two atoms are 3.15 Å apart.", "relaxation_energy_eV": {"HSE06": 0.79, "DD-r²SCAN": 0.87, "HISS": 0.93, "r²SCAN": 0.64}, "phonon_energy_meV": {"HSE06": 61, "DD-r²SCAN": 63, "HISS": 64, "r²SCAN": 59}, "Huang_Rhys_factor": {"HSE06": 11.0, "DD-r²SCAN": 12.0, "HISS": 13.0, "r²SCAN": 9.3}}, {"charge": -3, "net_spin_μB": 0, "structure_in_HSE06": "One Li lies on a 4-fold site of Al, with 4 N at 2.01 to 2.06 Å. One Mg lies on a 4-fold site of Al, with 4 N at 1.95 to 2.10 Å. Those two atoms are 2.98 Å apart.", "relaxation_energy_eV": {"HSE06": 0.88, "DD-r²SCAN": 0.94, "HISS": 0.99, "r²SCAN": 0.78}, "phonon_energy_meV": {"HSE06": 68, "DD-r²SCAN": 70, "HISS": 71, "r²SCAN": 68}, "Huang_Rhys_factor": {"HSE06": 12.0, "DD-r²SCAN": 12.0, "HISS": 13.0, "r²SCAN": 10.0}}], "electron_capture": {"reaction": "Li_Al–Mg_Al(-2) + e⁻ → Li_Al–Mg_Al(-3)", "centre": "repulsive", "energy_released_eV": {"HSE06": 2.88, "DD-r²SCAN": 3.36, "HISS": 3.38, "r²SCAN": 2.69}, "Marcus's_barrier_eV": {"HSE06": 1.25, "DD-r²SCAN": 1.67, "HISS": 1.53, "r²SCAN": 1.37}, "emitted_light_eV": {"HSE06": 2.0, "DD-r²SCAN": 2.42, "HISS": 2.4, "r²SCAN": 1.91}, "its_width_at_0_K_eV": {"HSE06": 0.61, "DD-r²SCAN": 0.63, "HISS": 0.64, "r²SCAN": 0.59}, "absorbed_light_that_frees_the_carrier_eV": {"HSE06": 3.67, "DD-r²SCAN": 4.23, "HISS": 4.31, "r²SCAN": 3.33}, "doubts_on_the_cross_section": "In HSE06 the capture releases over three times its relaxation energy, where one vibration gives far too little, and other routes usually take over.", "direct_multiphonon_cross_section_at_300_K_cm²": {"HSE06": "under 1e-24", "DD-r²SCAN": "under 1e-24", "HISS": "under 1e-24", "r²SCAN": "under 1e-24"}, "in_HSE06": {"coupling_eV_per_u½Å": 0.0071, "coupling_taken_at": "Li_Al–Mg_Al(-3)", "Sommerfeld_factor_at_300_K": 0.00012}}, "hole_capture": {"reaction": "Li_Al–Mg_Al(-3) + h⁺ → Li_Al–Mg_Al(-2)", "centre": "attractive", "energy_released_eV": {"HSE06": 2.71, "DD-r²SCAN": 3.29, "HISS": 3.24, "r²SCAN": 2.21}, "barrier_rests_on_an_extended_curve_in": "HSE06, DD-r²SCAN, HISS and r²SCAN", "Marcus's_barrier_eV": {"HSE06": 1.06, "DD-r²SCAN": 1.57, "HISS": 1.35, "r²SCAN": 0.79}, "emitted_light_eV": {"HSE06": 1.93, "DD-r²SCAN": 2.42, "HISS": 2.31, "r²SCAN": 1.57}, "its_width_at_0_K_eV": {"HSE06": 0.54, "DD-r²SCAN": 0.59, "HISS": 0.61, "r²SCAN": 0.46}, "absorbed_light_that_frees_the_carrier_eV": {"HSE06": 3.59, "DD-r²SCAN": 4.23, "HISS": 4.22, "r²SCAN": 3.0}, "doubts_on_the_cross_section": "In HSE06 the capture releases over three times its relaxation energy, where one vibration gives far too little, and other routes usually take over. An attractive centre often captures much faster through its hydrogen-like states.", "direct_multiphonon_cross_section_at_300_K_cm²": {"HSE06": 5.5e-20, "DD-r²SCAN": 1.5e-22, "HISS": 8.7e-22, "r²SCAN": 7.7e-20}, "its_range_among_the_hybrids_in_decades": 2.6, "in_HSE06": {"coupling_eV_per_u½Å": 0.13, "coupling_taken_at": "Li_Al–Mg_Al(-2)", "Sommerfeld_factor_at_300_K": 47.0, "coefficient_at_300_K_cm³_per_s": 5.1e-13, "cross_section_cm²": {"150 K": 5.5e-20, "450 K": 1.3e-19}, "its_activation_energy_near_300_K_eV": 0.03}}, "agreement_between_methods": {"the_level_lies": {"in the gap's lower half": "HSE06, DD-r²SCAN, HISS and r²SCAN"}, "the_lower_barrier_on_the_curves_is": {"the electron's": "HSE06, DD-r²SCAN, HISS and r²SCAN"}, "the_electron's_capture_is": {"inverted": "HSE06, DD-r²SCAN, HISS and r²SCAN"}, "the_hole's_capture_is": {"inverted": "HSE06, DD-r²SCAN, HISS and r²SCAN"}, "range_of_λ_among_the_hybrids_as_percent_of_its_mean": 14}, "atoms_in_HSE06": {"orbital_that_takes_the_carrier": "By Löwdin's projections at x = 0.5 and one k-point, which can make like atoms differ, it has 67% on N6 (mostly p), and 2% on the half of the atoms that is furthest from the defect.", "bonds_and_near_distances_that_change_most_Å_from_-2_to_-3": ["N6–Li1 2.271 → 2.007", "N1–Li1 1.964 → 2.057", "N3–Li1 1.976 → 2.045", "Al2–N6 1.841 → 1.772", "N6–Al1 1.840 → 1.772", "N2–Li1 1.971 → 2.037"], "columns": "atom | place at x = 0, in Å from the defect's middle | move to x = 1, in Å | moments at x = 0 and 1, in μB | Bader charges likewise", "nearest_atoms": ["Li1 | -0.79 -0.46 -1.29 | -0.03 -0.02 0.22 | 0.02 0.00 | 0.87 0.87", "Mg1 | 0.79 0.46 1.29 | -0.05 -0.03 0.03 | 0.02 0.00 | 1.69 1.68", "N1 | 0.87 0.51 -1.71 | 0.00 0.00 -0.01 | 0.01 0.00 | -2.45 -2.45", "N2 | -2.46 0.49 -1.72 | -0.02 0.01 -0.03 | 0.03 0.00 | -2.43 -2.45", "N3 | -0.81 -2.38 -1.72 | 0.00 -0.02 -0.03 | 0.03 0.00 | -2.43 -2.45", "N4 | 2.43 -0.55 0.74 | 0.00 0.01 0.01 | 0.00 0.00 | -2.47 -2.47", "N5 | 0.75 2.39 0.74 | 0.00 -0.01 0.01 | 0.00 0.00 | -2.47 -2.47", "N6 | -0.93 -0.54 0.98 | 0.01 0.01 -0.04 | 0.68 0.00 | -1.79 -2.42", "N7 | 0.74 0.43 3.38 | 0.02 0.01 0.04 | 0.03 0.00 | -2.45 -2.47", "Al1 | -2.43 0.46 1.36 | 0.07 -0.05 0.00 | 0.03 0.00 | 2.48 2.48", "Al2 | -0.82 -2.34 1.36 | 0.00 0.09 0.00 | 0.03 0.00 | 2.48 2.48"]}, "curves_in_HSE06": {"columns": "x | Q in u½Å | the cell's energy in eV above its own minimum, of Li_Al–Mg_Al(-2) | of Li_Al–Mg_Al(-3). Brackets mark a point that the curve leaves out, as one charge's electrons are changing their state there or before it, and a dash one that wasn't obtained.", "points": ["-2.17 | -2.50 | 2.592 | 5.936", "-1.58 | -1.82 | 1.392 | 4.069", "-1.02 | -1.18 | 0.594 | 2.594", "-0.49 | -0.56 | 0.137 | 1.457", "0.00 | 0.00 | 0.000 | 0.681", "0.25 | 0.29 | 0.037 | 0.390", "0.50 | 0.58 | 0.148 | 0.177", "0.75 | 0.86 | 0.332 | 0.045", "1.00 | 1.15 | 0.588 | 0.000", "1.44 | 1.66 | (1.123) | 0.151", "1.88 | 2.16 | – | 0.618", "2.29 | 2.64 | – | 1.424", "2.71 | 3.12 | – | 2.634"]}, "host_crystal": {"primitive_cell_Å": ["3.1071 0.0000 0.0000", "-1.5536 2.6908 0.0000", "0.0000 0.0000 4.9789"], "supercell_matrix": [[-4, 0, 0], [1, -2, 2], [2, 5, 0]], "nearest_image_Å": 12.4, "means_over_directions_in_r²SCAN": {"optical_permittivity": 4.24, "static_permittivity": 8.23, "mean_longitudinal_optical_phonon_meV": 113}, "masses_of_one_band_and_valley_in_HSE06": {"electron": {"density_of_states": 0.3, "harmonic_mean": 0.3}, "hole": {"density_of_states": 1.6, "harmonic_mean": 0.64}}}, "notes_on_the_results": {"notes_with_values_in_HSE06_unless_they_name_another_method": ["This Li_Al–Mg_Al(-3) lies 0.03 eV above the lowest that was found at that charge. The level between the two charges' lowest states is at 2.69 eV from the valence band's edge.", "In the search for starts this pair at -2 and -3 lay above its separated parts at every Fermi level, so there it isn't bound, and would last only while they can't move."]}, "run_times": ["HSE06 relaxation and search for lower electronic states in our DFT code, 3 runs (160 atoms): 19 to 26 s each on one H100.", "HSE06 in our DFT code: both charges' relaxations, the points of both curves, and the searches for lower electronic states (160 atoms): 110 s on one H100.", "HSE06 relaxation of the perfect supercell, and band edges in the primitive cell, in our DFT code (160 atoms): 16 s on one H200.", "HSE06 electron–phonon couplings with the band edges in our DFT code (160 atoms): 80 s on one H100.", "DD-r²SCAN in our DFT code: both charges' relaxations, the points of both curves, and the searches for lower electronic states (160 atoms): 133 s on one H100.", "DD-r²SCAN relaxation of the perfect supercell, and band edges in the primitive cell, in our DFT code (160 atoms): 17 s on one H200.", "HISS in our DFT code: both charges' relaxations, the points of both curves, and the searches for lower electronic states (160 atoms): 212 s on one H100.", "HISS relaxation of the perfect supercell, and band edges in the primitive cell, in our DFT code (160 atoms): 34 s on one H200.", "r²SCAN in our DFT code: both charges' relaxations, the points of both curves, and the searches for lower electronic states (160 atoms): 474 s on 32 vCPUs (AMD EPYC 9755).", "r²SCAN relaxation of the perfect supercell, and band edges in the primitive cell, in our DFT code (160 atoms): 12 s on one H200."]}